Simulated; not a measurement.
{"film": "amorphous In–Ga oxide (In:Ga = 1:5)", "defect": "one added H", "method": "Plane-wave PAW DFT in VASP 6.6.1, with the potentials In_d, Ga_d_GW, Zn, O and H, at 450 eV, in a periodic amorphous cell of about 72 metal atoms, made self-consistent at the one k-point (¼, ¼, ¼). Each run begins with a rough one in PBEsol, which in a charged cell gives a BRMIX warning, as it starts from neutral atoms. Every run is a single point at a structure that r²SCAN relaxed in our DFT code, in a cell that a learned potential had quenched. A defect's structure is a minimum from a search about one site. It needn't be the lowest there, nor its charge the stable one. The cell has one defect for about 100 O, and a uniform background cancels any charge. Its O are matched to the perfect film's by the least movement, which also names any vacant site, and a distance from the defect is from the nearest of that site and its H. r²SCAN and LAK are meta-GGAs, and HSE06 is a screened hybrid. A quadrupole coupling, as NMR sees it, is C_Q = eQV_zz/h, where V_zz is the largest principal value in size of the electric field gradient at the nucleus, with the atoms at rest and no spin. η is that tensor's asymmetry, from 0 to 1, and near 1 the sign of C_Q means little. Q is 2.85783 for ²H, −25.58 for ¹⁷O, 772 for ¹¹⁵In, 107 for ⁷¹Ga and 122 for ⁶⁷Zn, in mb (Pyykkö, Mol. Phys. 116, 1328, 2018), the last good to 8%. The cores are frozen, so their polarisation is left out. The atoms described are any H, any hydroxyl's O, the nearest metal to any H on metal and, where electrons are trapped, the nearby metal or pair of metals whose spheres gain most s electrons in r²SCAN. Beside an H, those must also match the metals that hold the electrons in our DFT code. If that leaves no O or no metal, the most changed one is added, which is that within 4 Å whose 1s level the defect moves most, up or down. In, Ga and Zn count as bonded to O within 2.65, 2.35 and 2.5 Å, and to H within 2.45, 2.2 and 2.25, and H to O within 1.3.", "film's_making": "The film is modelled by 8 cubic, periodic and stoichiometric cells of 180 atoms, with no surface and no hydrogen of their own. A learned potential cooled each from a melt, at 10 K/ps from 1,900 to 700 K, at no pressure. r²SCAN relaxed the cells to zero pressure, though a cube keeps a shear stress of about 1 GPa, and aged them: it put a vacancy (neutral, and +2) or a proton at each O, or a hydride beside each metal atom, relaxed, undid that and relaxed again, and kept any form that was over 0.04 eV lower with no O–O or metal–metal bond. A wider search can still find lower ones. A sputtered or ALD film isn't made so, and its structure may differ.", "known_errors": "Against PySCF's r²SCAN with all electrons in 11 small molecules, the gradients at In, Ga and Zn were on average 10 to 12% too small with the usual potentials, and 2 to 4% with semicore ones, which free the next s and p shells. With either they were about 4% too small at O, and 3% too large at H. In four cells of amorphous InGaZnO₄, semicore potentials raised In's by 10%, Ga's by 9% and Zn's by 4%. No value here is corrected for that. In five defects' cells with the usual potentials, a cutoff of 600 eV or four k-points moved an element's in r²SCAN by under 1% on average. No larger cell was tried, and no second code has repeated a film.", "lab_check": "Against seven measured couplings of Zn, Ga and O in crystalline oxides and hydroxides, r²SCAN's median miss was 20%, which misses our bar of 15%, LAK's 20% and HSE06's 18%. r²SCAN's were 20 to 26% too small at three Ga, 43% at the one Zn, and up to 17% too large at three O. With semicore potentials, which we tried afterwards, its median miss was 18%. We found none at In or H, or in a film.", "series": "Quadrupole couplings: added H atoms in amorphous In–Ga oxide (In:Ga = 1:5)", "cell": {"name": "cell 8, site 131", "atoms_with_no_defect": "In12 Ga60 O108", "side_Å": 12.98, "film's_density_g/cm³": 5.5}, "charge": "+1", "hydrogen_is": "a hydroxyl", "atoms_within_4_Å_of_the_defect_or_described_below,_by_their_numbers_in_this_cell,_xyz_in_Å": "H 180: 0.00 0.00 0.00; O 98: -0.89 -0.40 0.18; O 131: 1.60 0.03 -0.52; Ga 68: -1.47 -1.25 -1.56; Ga 37: -1.80 0.66 1.81; In 10: -0.52 -2.44 1.21; Ga 42: 2.39 -1.44 0.32; Ga 55: 1.44 0.13 -2.44; O 100: 0.08 -1.26 -2.63; O 110: 1.47 -1.90 1.80; O 150: -2.19 2.08 0.65; Ga 48: 2.66 1.61 -0.24; O 85: 0.31 1.67 -2.63; O 72: -2.34 0.32 -2.12; O 94: -1.41 -1.04 2.68; O 129: -0.51 1.73 2.66; O 137: -1.75 -2.77 -0.50; O 96: 1.51 3.06 -0.27; In 9: -2.39 2.20 -1.36; O 171: 3.22 1.41 1.44; O 117: 2.53 -2.60 -1.15; In 1: 1.57 1.57 3.22; Ga 40: 0.71 3.37 -1.92; O 146: 3.08 1.52 -2.01", "about_this_form": ["The film doesn't go back once this defect is undone, so its changes include a lasting rearrangement."], "nuclei": [{"nucleus": "²H of atom 180", "is": "a hydroxyl's H", "neighbours_(and_how_many_O_each_metal_has)": "nearest O at 0.991 and 1.68 Å; its O has Ga at 2.02 Å (5 O), Ga at 2.15 Å (5 O), In at 2.32 Å (6 O)", "C_Q_MHz": {"r²SCAN": 0.215, "LAK": 0.213, "HSE06": 0.215}, "η": {"r²SCAN": 0.05, "LAK": 0.05, "HSE06": 0.05}}, {"nucleus": "¹⁷O of atom 98", "is": "a hydroxyl's O", "neighbours_(and_how_many_O_each_metal_has)": "Ga at 2.02 Å (5 O), Ga at 2.15 Å (5 O), In at 2.32 Å (6 O); H at 0.991 Å", "from_the_defect_Å": 0.99, "in_the_perfect_film": "Ga at 1.84 Å (4 O), Ga at 1.90 Å (5 O), In at 2.15 Å (5 O)", "moved_from_there_Å": 0.09, "in_the_perfect_film_in_r²SCAN": {"C_Q_MHz": -4.78, "η": 0.98}, "C_Q_MHz": {"r²SCAN": -4.11, "LAK": -4.41, "HSE06": -4.12}, "η": {"r²SCAN": 0.93, "LAK": 0.82, "HSE06": 0.93}}, {"nucleus": "¹¹⁵In of atom 1", "is": "the most changed metal within 4 Å", "neighbours": "O at 2.12, 2.14, 2.14, 2.16, 2.22 and 2.43 Å; nearest metal Ga at 3.09 Å", "from_the_defect_Å": 3.91, "in_the_perfect_film": "O at 2.08, 2.09, 2.16, 2.18, 2.19 and 2.34 Å; nearest metal Ga at 2.97 Å", "moved_from_there_Å": 0.11, "in_the_perfect_film_in_r²SCAN": {"C_Q_MHz": 236, "η": 0.79}, "C_Q_MHz": {"r²SCAN": 281, "LAK": 279, "HSE06": 296}, "η": {"r²SCAN": 0.02, "LAK": 0.02, "HSE06": 0.02}}], "other_atoms_within_4_Å": {"columns": "the atom (and its neighbours), its distance from the defect in Å, C_Q in MHz in the perfect film in r²SCAN, the same here in r²SCAN, LAK and HSE06, and η here in r²SCAN", "rows": ["O 131 (Ga3) 1.68 5.56 3.25 3.06 3.38 0.70", "Ga 68 (5 O) 2.48 13.5 -14.8 -15.0 -15.4 0.77", "Ga 37 (5 O, was 4 O) 2.63 33.9 26.0 26.2 26.7 0.50", "In 10 (6 O, was 5 O) 2.78 252 -104 -104 -109 0.56", "Ga 42 (4 O) 2.81 17.2 18.1 18.1 18.9 0.78", "Ga 55 (5 O, was 4 O) 2.83 -11.6 -13.8 -14.0 -14.4 0.29", "O 100 (Ga3) 2.92 5.70 5.55 5.23 5.75 0.29", "O 110 (InGa2) 3.00 7.27 7.23 6.84 7.43 0.19", "O 150 (InGa2) 3.09 5.03 6.00 5.57 6.24 0.08", "Ga 48 (4 O) 3.11 -26.8 -27.9 -28.0 -29.5 0.78", "O 85 (InGa2) 3.13 5.42 5.32 4.96 5.57 0.46", "O 72 (InGa2) 3.18 5.40 5.37 5.01 5.60 0.34", "O 94 (In2Ga2) 3.20 -1.94 1.97 1.91 2.00 0.81", "O 129 (In2Ga) 3.21 4.32 4.68 4.46 4.83 0.56", "O 137 (InGa2) 3.31 5.00 5.75 5.34 5.99 0.89", "O 96 (Ga3) 3.42 5.05 5.18 4.71 5.45 0.34", "In 9 (4 O) 3.52 230 231 229 242 0.96", "O 171 (InGa2) 3.80 5.32 4.97 4.78 5.06 0.70", "O 117 (Ga3) 3.81 5.33 5.05 4.71 5.23 0.51", "Ga 40 (4 O) 3.94 -19.3 -19.3 -19.3 -20.2 0.35", "O 146 (Ga3, was Ga2) 3.98 -5.01 5.18 4.85 5.34 0.82"]}, "run_times": ["r²SCAN ground state, with core levels and field gradients, in VASP, 2 runs (180 to 181 atoms): 735 to 747 s each on 16 vCPUs (AMD EPYC, Intel Xeon).", "LAK ground state, with core levels and field gradients, in VASP (181 atoms): 633 s on 16 vCPUs (Intel Xeon).", "HSE06 ground state, with core levels and field gradients, in VASP (181 atoms): 3,564 s on 16 vCPUs (AMD EPYC)."]}